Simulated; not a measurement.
{"formula": "Cs3CeSc2Te6", "space_group": "C2/m", "property": "magnetic ordering temperature, exchange couplings and magnons", "method": {"name": "r²SCAN+rVV10 fit to collinear orders' energies, with a classical Monte Carlo", "program": "The DFT code and UppASD 6.0.2", "known_error": "Our tests had too few crystals with such spins to give its error."}, "notes": ["These values belong to the calculated collinear order, which may well not be the real one, and another order would have others.", "The couplings are from the energies of collinear orders, with the relaxed crystal held. 10 runs were made, in cells of up to 24 atoms. The k-meshes have 24 to 32 points.", "The Curie–Weiss temperature is much rougher than an ordering temperature, and can have the wrong sign where couplings compete.", "With the same couplings, quantum spins S would have mean-field and Curie–Weiss temperatures (S + 1)/S times as large as these classical ones.", "The remaining notes are on the crystal's structure and ground state.", "r²SCAN leaves the 4f electron of trivalent Ce at the Fermi level, which can make an insulator a metal. A partly filled 4f shell has several states in r²SCAN, and a calculation can end in one that is up to 0.1 eV per atom above the lowest.", "Beside the open 4f shell of trivalent Ce, Eu or Yb, the gap in r²SCAN+rVV10 usually opens at the 4f levels, and was 4 to 8 times too narrow in our tests on five oxides.", "r²SCAN+rVV10 can choose the wrong magnetic order, or give one to a crystal that really has none."], "caution": "Some of these results are doubtful; see the notes after them.", "values": {"neel_temperature_K": null}, "structure": {"cell": {"a": 7.698, "b": 13.328, "c": 9.181, "beta": 106.27}, "sites": [["Cs", "2a", 0, 0, 0], ["Cs", "4g", 0, 0.3406, 0], ["Ce", "2d", 0, 0.5, 0.5], ["Sc", "4h", 0, 0.1674, 0.5], ["Te", "4i", 0.2075, 0, 0.6842], ["Te", "8j", 0.2396, 0.323, 0.6876]], "relaxed_in": "r²SCAN+rVV10", "starting_structure": "a calculated one from the Alexandria database"}, "ground_state": {"method": "r²SCAN+rVV10", "program": "dft", "energy_above_hull_meV_per_atom": 15, "magnetic_order": "antiferromagnetic", "kind_of_order_is_decided_in_this_method": false}, "notes_on_the_results": {"notes": ["Those differ slightly, which adds to the error of any difference between the runs, and can by itself fail a check.", "Because of the f moments of Ce, none of the figures below is given as a value.", "They are fitted to E = −Σ J e·e over pairs of unit vectors, so a positive J favours parallel spins. There are 3 couplings, out to 9.2 Å, which take in those of longer bonds. Of the couplings, 1 is too small to tell from none, and taken as none. The fit misses the energies by 0.01 meV per spin, where those energies span 0.10 meV per spin. The spins are Ce 1.0 μB, by the orders' net moments. Spin–orbit coupling is left out, and the functional describes the f moments of Ce badly, so what follows may be far from the truth. One of the orders lies 0.09 meV per spin below the calculated order.", "The chief couplings in meV, each with the first atom's number of such neighbours and how their spins lie: Ce–Ce +0.02 (6 at 7.70 Å, 67% opposed).", "All of one atom's couplings add up to: Ce −0.05 meV. In such a sum each counts as positive where it favours this order. In the model, parallel spins lie 0.09 meV per spin below this order, with the structure held.", "Cooled in UppASD, the model ends in a spiral or canted state, 0.09 meV per spin below this order. In that state the Ce–Ce pairs at 7.70 Å that are opposed in this order have a mean cosine of +1.00.", "In a classical Monte Carlo (UppASD) the cooled state orders at 0.25 K, against 0.53 K in mean field. That state isn't the collinear order that was calculated. In one direction its order has next to no stiffness, since its layers or chains are hardly coupled or since couplings cancel, and a lone layer or chain of such spins never quite orders. So the Monte Carlo's figure is only an estimate: the temperature at which the order spreads across the finite sample that was simulated, or across one of its layers. Whether and where the real crystal orders would depend on its anisotropy and on quantum fluctuations, which are left out. The Curie–Weiss temperature is +0.53 K for these classical spins.", "The remaining notes are on the crystal's structure and ground state.", "The magnetic order is undecided, since the lowest states are too close to rank with confidence. The spins lie 7.7 Å or more apart and hardly couple, so they would be paramagnetic at all but the lowest temperatures."]}, "run_times": {"this_property": ["r²SCAN+rVV10 single point, 4 runs (24 atoms, 24 k-points, spin-polarised): 41 to 70 s each on 16 vCPUs (Intel Xeon), summing to 4.0 min.", "r²SCAN+rVV10 single point, 6 runs (24 atoms, spin-polarised): from 82 s (32 k-points) to 3.0 min (30 k-points) on 16 vCPUs (Intel Xeon), summing to 11 min.", "UppASD, classical Heisenberg Monte Carlo temperature scan with the model's ground state (2 spins and 6 couplings per cell, supercells of some thousands of spins): 21 s on 16 vCPUs (Intel Xeon).", "Together these used 4.0 vCPU-hours."]}}